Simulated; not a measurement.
{"formula": "Ba3Sr4O7", "space_group": "Immm", "property": "point defect", "of": {"defect": "interstitial H"}, "method": {"name": "r²SCAN supercell at one k-point, searched from several starting structures in PBEsol, relaxed in VASP, given its energies by single points in our DFT code, corrected for its size, and set against HSE06's band edges", "program": "VASP 6.6.1 for the supercells' structures, with our DFT code for their energies, our DFT code for the band edges and the permittivity, and pydefect 0.10.1 for the correction", "known_error": "Hydrogen's levels were 0.07 eV from measured ones on average in eight semiconductors, though in wide gaps it came out deep where a shallow state is also seen; formation energies were 0.5 eV off for Schottky and Frenkel pairs, nearly all in halides, and a like calculation of neutral oxygen vacancies was 0.8 eV off. All those tests but the oxygen vacancies' had VASP's energies for the supercells, and not our DFT code's. The cells weren't relaxed again in our DFT code, which would usually change the energies only slightly."}, "notes": ["Charges from +1 to −1 were calculated, in a supercell of 84 atoms whose images lie 11.3 Å apart. There, at one mean-value k-point, away from Γ, VASP relaxed eleven defect structures with PBEsol, and then, with r²SCAN, the best at each charge that the defect held. A relaxation stops, often at its first step in the second functional, once it is predicted to gain under 4 meV more in the first or 8 meV in the second, and that gain is counted. One that runs out of steps may have up to 50 meV left. The size correction (after Kumagai and Oba) uses a static permittivity of 28 to 43 by axis.", "Only its likeliest places were calculated, so a lower one may have been missed. Only the nearest neighbours are listed, so longer bonds may be left out. HSE06 often makes so wide a gap too narrow, by a few tenths of an eV or, in the widest, by over 2 eV, so levels may lie further from one edge or both than is given, and one just inside the true gap may be missed. The edges' error also passes into the formation energies of charged states, and of those with a shallow or localised carrier.", "The remaining notes are on the crystal's structure and ground state.", "The gap in r²SCAN is typically 20 to 30% too narrow, by our tests."], "caution": "Some of these results are doubtful; see the notes after them.", "structure": {"cell": {"a": 3.763, "b": 5.336, "c": 26.466}, "sites": [["Ba", "2a", 0, 0, 0], ["Ba", "4i", 0, 0, 0.1451], ["Sr", "4i", 0, 0, 0.2852], ["Sr", "4i", 0, 0, 0.4282], ["O", "2d", 0.5, 0, 0.5], ["O", "4j", 0.5, 0, 0.0735], ["O", "4j", 0.5, 0, 0.2221], ["O", "4j", 0.5, 0, 0.3597]], "relaxed_in": "r²SCAN", "starting_structure": "a calculated one from the Materials Project"}, "values": {"host_band_gap_eV": 3.86, "stable_charges": [1, -1], "further_charges_may_be_stable": true, "transition_levels": [{"charges": "+1/-1", "above_valence_band_eV": 2.86, "below_conduction_band_eV": 1.0}], "formation_energy_with_fermi_level_at_valence_band_top_eV": {"+1": -1.28, "-1": 4.44}, "formation_energy_with_fermi_level_in_mid_gap_eV": 0.65, "growth_for_these_energies": {"favours_the_defect": "most", "chemical_potentials_from_elements_at_0_K_eV": {"H": -0.71}, "in_equilibrium_with": ["H₂ gas at 1000 K and 1 bar"]}}, "ground_state": {"method": "r²SCAN", "program": "our DFT code", "energy_above_hull_meV_per_atom": 36, "magnetic_order": "none"}, "notes_on_the_results": {"notes": ["Aligned by the mean electrostatic potential, HSE06's valence-band top lies 0.75 eV below r²SCAN's, and its conduction-band bottom 0.33 eV above r²SCAN's, whose gap is 2.78 eV with the supercell's settings. Unless it is said below, a deep level stays put while those edges move, so its depth changes by that edge's shift.", "The formation energies and levels are from single points in our DFT code with r²SCAN, at the same k-point, on the structures that VASP relaxed: the perfect cell's and the defect's at charges of +1, 0 and −1. The elements' energies are our DFT code's too, as the chemical potentials are. The structures, the spins, the orbitals that decide which states count and the trapped electron's binding are VASP's. So are r²SCAN's own gap and band edges above.", "The level (+1/−1) is where those two charges cross, but the charge 0 may be stable between them, since the search for a trapped electron found only one that has at most a quarter of its orbital on any one atom, and whose depth this method can't give. The charge of −1 may not be stable at all, since the state at a charge of 0 may lie lower.", "At a charge of +1, it has 1 O at 0.97 Å. At a charge of −1, it has 2 Sr at 2.23 Å, 2 Ba at 2.35 Å and 3 O at 2.55 to 2.62 Å.", "These further numbers aren't settled. A state at a charge of 0 isn't counted, since a carrier might trap itself more deeply. If it is counted, then by r²SCAN's own states, at +1, 0 and −1, (+1/0) lies 0.48 eV inside the conduction band. At a charge of 0 the search for a trapped electron found one that is bound by 0.13 eV, but only 18% of it lies on its leading atom. The distortion that traps the electron costs 1.06 eV, so that its light would peak at 2.66 eV.", "H₂ is taken as no richer than at 1000 K and 1 bar, and all else is at 0 K. Steam and hydrogen's other gaseous compounds are counted only as solids at 0 K, so in a crystal that hydrogen reduces easily the true formation energy is higher. With the Fermi level less than 1.28 eV above the valence-band top its energy is below zero, so it would form until it had pushed the Fermi level back."]}, "run_times": {"this_property": ["Our DFT code, r²SCAN single point, 5 runs: from 7 s (14 atoms, 48 k-points) to 86 s (85 atoms, 1 k-point, spin-polarised) on 4 vCPUs (Intel Xeon), summing to 4.0 min.", "Our DFT code, HSE06 single point with band energies (14 atoms, 49 k-points, bands at 3 k-points): 86 s on 16 vCPUs (AMD EPYC).", "Our DFT code, r²SCAN single point with band energies (14 atoms, 120 k-points, bands at 4 k-points): 12 s on 4 vCPUs (Intel Xeon 6975P-C).", "Our DFT code, r²SCAN DFPT Γ-point phonons, permittivity and Born charges with their ground state (14 atoms, 49 k-points, further k-points of its own for the field's response): 91 s on 4 vCPUs (Intel Xeon 6975P-C).", "pydefect, finite-size charge corrections, 20 runs: 2 to 6 s each on 4 vCPUs, summing to 61 s.", "Its runs, timed or not, include those on the perfect crystal, and any on an element, but not those behind its hull of competing phases."]}}